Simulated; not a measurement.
{"what": "The passage of one P atom through monolayer h-BN with a four-atom hole (one N and its three neighbours).", "series": ["Non-metal atoms through monolayer h-BN with a four-atom hole (one N and its three neighbours) (the atom changes)", "P atoms through openings in monolayer h-BN (the opening changes)"], "method": "Plane-wave PAW DFT in VASP 6.6.1, with Gaussian smearing of 0.01 eV, and a correction of the energy for the cell's dipole. Structures, and every value that names no other method, are from r²SCAN+rVV10 on Γ alone, at its own lattice constant. Structures, paths and vibrations are on quicker settings (450 eV, coarser grids and softer datasets), and the values under energies are single points at 500 eV. At each minimum and top the next lower total moment was tried too. So was the next higher, if the free guest and the empty sheet have that much, if moments were opposed, or if the gap for turning a spin was under 1.2 eV. Where a low-lying state had two or more unpaired electrons on separate atoms, one start with those opposed was tried as well. The values of HSE06+D3(BJ), rev-vdW-DF2, RPBE+D3(0) are single points at those structures, from r²SCAN+rVV10's lowest spin state and any of another total within 0.4 eV, and not their own minima or saddles. D3 is added by the library dftd3, with no three-body term. The periodic cell is neutral, with one guest, and the sheet free-standing, with no substrate or field. Spin is collinear, with no spin–orbit coupling. Energies are static, with no zero-point or thermal terms, except where they say so.", "search": "The learned potential PET-MAD-S 1.6 proposed the structures: it dropped the atom on up to ten spots of each face (or of one, where they're alike) and put it at 16 random places in the sheet, all within 3.1 Å of the defect's middle. The minima and tops given here were then relaxed in r²SCAN+rVV10, with every atom free and the cell fixed, by our own optimiser. A hop's images were roughly relaxed across it, each with a spring to its proposed place, and its saddle was then converged with no spring. A saddle's order was tested only in the guest's own vibrations. The atom was also dropped into the widest channel in r²SCAN+rVV10 itself, and straight over the potential's best landing if that lay within the sheet and no other drop had reached it. The path is the lowest over all those hops, which may be joined through copies by symmetry. Hops that looked far lower than the highest weren't climbed. No path was tried on which the atom stays behind in place of one of the sheet's, or carries one away, so a lower route may exist.", "lab_check": "This kind missed its only measured barrier: r²SCAN+rVV10 gives 4.2 eV for H through flat graphene, four times the 1.0 eV that one lab infers for it (Sun et al., arXiv:1912.09220), perhaps of another process. H's binding to graphene is within 3% of a value inferred from its lifetime on graphite, and Si's bond in graphene's vacancy within 4% of its imaged length. Six of seven observed sites or moments are right. The exception is H on h-BN, which is seen on B in a thin film, and here rests unbonded. Nothing is checked for the chalcogenides, or for a barrier at a defect.", "known_errors": "The search can miss a lower path or minimum. Two random cases that were searched again, harder and from another seed, gave the same within 1 meV, which is too few to say how often. The cell's size is still untested for atoms. The other functionals are at the main one's lattice constant, so part of their spread is strain. In graphene and h-BN, RPBE gains about 0.8 eV for each Å by which the sheet's bonds lengthen in all, which can be most of a low barrier, and rev-vdW-DF2 a third of that. ", "definitions": "A minimum counts if the guest has pulled none of the sheet's atoms from its place and lies within 3.9 Å of the defect's axis, or else only where no other was found. A landing is the lowest such one that an atom dropped from that side relaxed into, which can lie within the sheet, or any lower one on the paths at over 0.5 Å from the middle on that side, if the way from there has the same top. A barrier is the path's top over that landing, so it leaves out the energy to get away again afterwards. The binding energy is the free atom's and the empty sheet's, less that of the deepest minimum that counts, which needn't lie on the path. A height is over the sheet's middle plane, as that lies about the atom. ", "empty_sheet": {"cell": "B33N35", "lattice_constant_A": 2.498, "faces_are_alike": true, "widest_straight_channel_radius_to_the_nuclei_A": 2.3, "buckling_A": 0.0, "cell_moment_muB": 0, "gap_between_the_cells_levels_at_Γ_eV": {"r²SCAN+rVV10": 2.36, "HSE06+D3(BJ)": 3.55}, "about": "It was relaxed from the lowest form that an earlier search, in our DFT code, had found from starts near the plain cut. One whose atoms have hopped to other sites could be lower.", "largest_move_as_the_opening_relaxed_A": 0.48}, "free_atom_moment_muB": {"r²SCAN+rVV10": 3.0, "HSE06+D3(BJ)": 3.0, "rev-vdW-DF2": 3.0, "RPBE+D3(0)": 3.0}, "outcome": "From above the atom relaxes as far as it does from below, so no barrier was found on the way in. What holds it back is the depth of its minimum. Another drop stopped further out, at a height of 2.9 Å and 8.2 eV higher in r²SCAN+rVV10, and the hop in from there wasn't climbed. In r²SCAN+rVV10 the opening holds the atom 8.3 eV more tightly than the perfect sheet's face does, so getting away costs more than passing.", "energies": {"barrier_from_above_eV": {"r²SCAN+rVV10": 0.0}, "binding_energy_eV": {"r²SCAN+rVV10": 8.45, "HSE06+D3(BJ)": 8.59, "rev-vdW-DF2": 7.51, "RPBE+D3(0)": 6.81}, "deepest_minimum_over_an_adatom_on_the_perfect_sheet_eV": {"r²SCAN+rVV10": -8.32, "HSE06+D3(BJ)": -8.42, "rev-vdW-DF2": -7.35, "RPBE+D3(0)": -6.67}}, "agreement": {"binding_energy": "The 4 functionals span 1.78 eV (21% of r²SCAN+rVV10's value), and agree on the sign."}, "landing_from_above": {"height_A": 0.04, "nearest_neighbours_A": {"N": [1.61, 1.64]}, "moment_in_the_guest's_paw_sphere_muB": 0.01, "guest_bader_charge_e": 1.97, "largest_move_of_a_sheet_atom_A": 0.52, "sheet_bonds_opened": ["N–N from 1.76 to 2.53 Å"], "cell_moment_muB": {"r²SCAN+rVV10": 1.0, "HSE06+D3(BJ)": 1.0, "rev-vdW-DF2": 1.0, "RPBE+D3(0)": 1.0}, "largest_opposed_moments_in_the_atoms'_spheres_muB": {"r²SCAN+rVV10": [0.56, -0.53], "HSE06+D3(BJ)": [0.59, -0.57], "rev-vdW-DF2": [0.34, -0.08], "RPBE+D3(0)": [0.32, -0.09]}, "gap_between_the_cells_levels_at_Γ_eV": {"r²SCAN+rVV10": 0.46, "HSE06+D3(BJ)": 1.49}}, "deepest_minimum": {"height_A": 0.01, "nearest_neighbours_A": {"N": [1.62, 1.64]}, "moment_in_the_guest's_paw_sphere_muB": 0.02, "guest_bader_charge_e": 1.97, "largest_move_of_a_sheet_atom_A": 0.51, "sheet_bonds_opened": ["N–N from 1.76 to 2.61 Å"], "cell_moment_muB": {"r²SCAN+rVV10": 1.0, "HSE06+D3(BJ)": 1.0, "rev-vdW-DF2": 1.0, "RPBE+D3(0)": 1.0}, "largest_opposed_moments_in_the_atoms'_spheres_muB": {"r²SCAN+rVV10": [0.55, -0.46], "HSE06+D3(BJ)": [0.57, -0.57], "RPBE+D3(0)": [0.38, -0.16]}, "gap_between_the_cells_levels_at_Γ_eV": {"r²SCAN+rVV10": 0.48, "HSE06+D3(BJ)": 1.3}}, "held_in_the_widest_channel": {"about": "In r²SCAN+rVV10 on the quicker settings, with the atom held at the height at which that is narrowest, and all else roughly relaxed on a spring. It needn't be a minimum or a saddle.", "over_the_free_atom_eV": -4.85}, "structures": {"about": "Cartesian positions in Å, from r²SCAN+rVV10, of the guest and then of 24 of the sheet's atoms about its way.", "cell": [[14.99, 0.0, 0.0], [-7.495, 12.982, 0.0], [0.0, 0.0, 14.0]], "empty": ["B -2.51 2.80 0.00", "N -1.39 1.83 0.00", "B 1.17 -3.57 0.00", "N 2.44 -4.28 0.00", "N 0.88 -2.12 0.00", "N 2.28 0.29 0.00", "B 0.00 2.40 0.00", "N 1.39 1.83 0.00", "N 0.00 4.06 0.00", "B 3.66 -3.51 0.00", "B 2.08 -1.20 0.00", "N 3.52 -2.03 0.00", "B 3.68 0.77 0.00", "B 2.51 2.80 0.00", "N 3.78 2.18 0.00", "N -2.44 -4.28 0.00", "N -3.52 -2.03 0.00", "B -3.67 0.77 0.00", "N -2.28 0.29 0.00", "N -3.78 2.18 0.00", "B -1.17 -3.57 0.00", "N 0.00 -4.37 0.00", "B -2.08 -1.20 0.00", "N -0.88 -2.12 0.00"], "landing_from_above": ["P 0.03 -1.13 0.06", "B -2.53 2.88 0.07", "N -1.28 2.24 0.17", "B 1.26 -3.62 0.04", "N 2.50 -4.32 0.03", "N 1.28 -2.15 0.04", "N 2.52 0.01 -0.02", "B 0.03 2.77 0.01", "N 1.28 2.18 -0.12", "N 0.00 4.29 0.02", "B 3.77 -3.60 0.02", "B 2.57 -1.37 0.00", "N 3.77 -2.16 0.00", "B 3.73 0.72 -0.05", "B 2.51 2.85 -0.08", "N 3.77 2.17 -0.07", "N -2.49 -4.32 0.02", "N -3.76 -2.16 0.01", "B -3.77 0.76 0.00", "N -2.61 -0.03 -0.03", "N -3.78 2.18 0.02", "B -1.25 -3.62 0.04", "N 0.00 -4.31 0.04", "B -2.52 -1.43 0.02", "N -1.26 -2.15 0.05"], "deepest_minimum": ["P 0.97 0.58 0.03", "B -2.49 2.87 -0.07", "N -1.27 2.17 -0.05", "B 1.23 -3.63 0.03", "N 2.50 -4.34 -0.01", "N 1.31 -2.23 0.07", "N 2.49 -0.01 0.05", "B -0.09 2.90 -0.02", "N 1.22 2.18 0.01", "N -0.01 4.35 -0.02", "B 3.75 -3.62 0.00", "B 2.49 -1.48 0.05", "N 3.75 -2.17 0.02", "B 3.76 0.73 0.02", "B 2.51 2.90 0.02", "N 3.74 2.16 0.02", "N -2.49 -4.34 0.09", "N -3.71 -2.15 0.06", "B -3.73 0.75 -0.06", "N -2.54 0.02 -0.04", "N -3.76 2.18 -0.09", "B -1.23 -3.63 0.10", "N 0.00 -4.36 0.02", "B -2.42 -1.37 0.07", "N -1.30 -2.23 0.26"]}, "run_times": ["r²SCAN+rVV10 relaxations of the perfect sheet's unit in VASP, at eight lattice constants (2 atoms): 412 s on 8 vCPUs (AMD EPYC).", "r²SCAN+rVV10 relaxation in VASP, with any trials of other spin states, 8 runs (68 to 69 atoms): 236 to 21,328 s each on 16 vCPUs (AMD EPYC).", "a search for resting places and paths, by the learned potential PET-MAD-S 1.6 (69 atoms): 101 s on 8 vCPUs (Intel Xeon).", "r²SCAN+rVV10 relaxation of one image across its path, in VASP (69 atoms): 9,020 s on 16 vCPUs (AMD EPYC).", "single points in VASP, with any trials of other spin states, by r²SCAN+rVV10, rev-vdW-DF2, RPBE+D3(0), 3 runs (68 to 69 atoms): 485 to 3,441 s each on 16 vCPUs (AMD EPYC, Intel Xeon).", "single points in VASP, with any trials of other spin states, by r²SCAN+rVV10, HSE06+D3(BJ), 3 runs (68 to 69 atoms): 262 to 2,773 s each on 32 vCPUs (Intel Xeon).", "single points in VASP, with any trials of other spin states, by r²SCAN+rVV10, rev-vdW-DF2, RPBE+D3(0) (1 atoms): 434 s on 8 vCPUs (AMD EPYC).", "single points in VASP, with any trials of other spin states, by r²SCAN+rVV10, HSE06+D3(BJ) (1 atoms): 282 s on 8 vCPUs (AMD EPYC).", "single points in VASP, with any trials of other spin states, by r²SCAN+rVV10 (1 atoms): 112 s on 8 vCPUs (AMD EPYC)."]}